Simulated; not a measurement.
{"formula": "C18H16N2O4", "space_group": "P-1", "property": "Bader charges", "method": {"name": "r²SCAN+rVV10, with Bader's analysis of the density", "program": "our DFT code", "known_error": "In our tests on over 100 crystals, our DFT code's and VASP's mean charges of an element differed by 0.01 e in the median, and by about 0.3 e at most, in perchlorates, where our DFT code's match a calculation with all the electrons."}, "notes": ["Sites are numbered by element in the order of the structure's list, and are given only where an element's atoms differ by 0.05 e or more.", "A Bader charge is not an oxidation state: in a salt it's usually smaller, and in an alloy it also counts how the atoms share the space.", "Our own script averages the atoms' charges, and gives any maximum of the density on a bond between two like atoms of a non-metal or metalloid to those atoms.", "The remaining notes are on the crystal's structure and ground state.", "In a crystal of molecules, the gap in r²SCAN+rVV10 was typically 35 to 45% narrower than by G₀W₀ in our tests."], "structure": {"cell": {"a": 5.744, "b": 7.745, "c": 8.675, "alpha": 81.66, "beta": 76.45, "gamma": 78.28}, "sites": [["C", "2i", 0.0209, 0.4375, 0.4496], ["C", "2i", 0.0688, 0.1416, 0.7716], ["C", "2i", 0.2346, 0.4034, 0.3227], ["C", "2i", 0.2441, 0.279, 0.2183], ["C", "2i", 0.3206, 0.0964, 0.6809], ["C", "2i", 0.363, 0.5619, 0.8203], ["C", "2i", 0.3768, 0.0207, 0.5438], ["C", "2i", 0.4381, 0.4856, 0.2995], ["C", "2i", 0.4505, 0.2406, 0.1007], ["H", "2i", 0.1104, 0.6493, 0.5379], ["H", "2i", 0.095, 0.2084, 0.2311], ["H", "2i", 0.1184, 0.7434, 0.0362], ["H", "2i", 0.204, 0.4995, 0.8412], ["H", "2i", 0.2332, 0.99, 0.4951], ["H", "2i", 0.4636, 0.127, 0.7295], ["H", "2i", 0.4433, 0.5852, 0.3737], ["H", "2i", 0.4615, 0.1455, 0.018], ["O", "2i", 0.06, 0.2215, 0.898], ["O", "2i", 0.1106, 0.8903, 0.2653], ["N", "2i", 0.355, 0.6833, 0.9178]], "relaxed_in": "r²SCAN+rVV10", "starting_structure": "a measured one from the Crystallography Open Database"}, "values": {"mean_charges_e": {"C": 0.29, "H": 0.16, "O": -1.25, "N": -1.34}, "charges_of_unlike_sites_e": {"C1": -0.03, "C2": 1.66, "C3": 0.0, "C4": -0.02, "C5": -0.05, "C6": 0.53, "C7": -0.03, "C8": -0.02, "C9": 0.56, "H1": 0.06, "H2": 0.1, "H3": 0.63, "H4": 0.1, "H5": 0.1, "H6": 0.1, "H7": 0.07, "H8": 0.09}, "mean_basin_volumes_Å3": {"C": 9.9, "H": 5.5, "O": 17.6, "N": 14.3}}, "ground_state": {"method": "r²SCAN+rVV10", "program": "our DFT code", "energy_above_hull_meV_per_atom": 213, "magnetic_order": "none"}, "notes_on_the_results": {"notes": ["The remaining notes are on the crystal's structure and ground state.", "Its volume ends 8% smaller than in the measured structure from which it began. The calculation leaves out thermal and zero-point expansion."]}, "run_times": {"this_property": ["Our DFT code, r²SCAN+rVV10 single point with Bader charges (40 atoms, 120 k-points): 12 s on 16 vCPUs (AMD EPYC)."]}}